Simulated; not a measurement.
{"formula": "TlCuScBr6", "space_group": "C2", "property": "orbital make-up of the electronic states", "method": {"name": "r²SCAN+U+rVV10 (U = 3 eV on Cu), with Löwdin's projections of the states", "program": "our DFT code", "known_error": "In our tests on eleven compounds of Cr to Ni, VASP's U, which acts on other orbitals than our DFT code's, gave the d states 1 to 9 points more of the valence edge, in one made the lowest empty state another band's, and moved the d states' centre up by up to 0.4 eV and the anion's p down by up to 0.6 in the five where those were compared, while another choice of orbitals often changes a share by 10 to 60% of itself."}, "notes": ["Our DFT code projects the states on free atoms' orbitals, made orthogonal by Löwdin's method, and our own script averages over energy, so counts and shares are approximate.", "A shell's centre is the mean energy of the middle 80% of its filled states, over all its element's atoms, and its marks are the means around their 10% and 90% points. Its count includes its share of the bonds, so a formally empty shell has one too.", "Energies are from the valence-band top, and states are counted down to −12 eV, or −17 for Tl 6s, Tl 6p, Sc 3d and Br 4p. A shell may have gaps between its marks, so its centre is a mean and needn't be a level. Weight in a distant band can pull a mark far out, and the centre too.", "The U lowers the filled states of the shell that it acts on and raises the empty ones, so these figures depend on its size.", "The shares of the highest filled and the lowest empty state are means over any states that are degenerate with them. Those within 0.3 eV can differ, since a flatter band nearby can outweigh that state.", "The rest of the states lies in shells that aren't named, such as most elements' outer s, or in no orbital, as between the atoms. Most metals' empty p shells aren't projected on, so their neighbours' counts and shares take in part of that weight.", "The d shell of Sc is wide enough to take in part of the neighbours' states, so its weight in the filled states can be too high.", "These states are calculated without spin–orbit coupling, which would split Br 4p and Tl 6p.", "The remaining notes are on the crystal's structure and ground state.", "In our tests on five chlorides and bromides, the gap in r²SCAN with a U was up to 1.5 eV too narrow.", "r²SCAN+U+rVV10 can choose the wrong magnetic order, or give one to a crystal that really has none.", "Where Cu is beyond divalent, the gap and the moments can be false: r²SCAN with a U gave both to LaCuO₃, whose films are paramagnetic metals (Wang et al., arXiv:2504.07369, 2025).", "With a U, an order of the d orbitals can distort a crystal far more than it really does."], "caution": "The crystal's structure or ground state is in some doubt; see the notes after the results.", "values": {"filled_shells": {"Tl 6s": {"electrons_per_atom": 1.9, "centre_eV": -3.34, "lower_mark_eV": -4.9, "upper_mark_eV": -0.3}, "Tl 6p": {"electrons_per_atom": 0.8, "centre_eV": null, "lower_mark_eV": null, "upper_mark_eV": -1.1}, "Cu 3d": {"electrons_per_atom": 9.5, "centre_eV": -3.41, "lower_mark_eV": -4.7, "upper_mark_eV": -1.8}, "Sc 3d": {"electrons_per_atom": 1.5, "centre_eV": null, "lower_mark_eV": null, "upper_mark_eV": -1.0}, "Br 4p": {"electrons_per_atom": 5.4, "centre_eV": -1.93, "lower_mark_eV": -3.8, "upper_mark_eV": -0.6}}, "shares_within_0.3_eV_of_the_valence_band_top_percent": {"Br 4p": 73, "Tl 6s": 16, "Cu 3d": 7, "Sc 3d": 2, "Tl 6p": 1, "the rest": 1}, "shares_within_0.3_eV_of_the_conduction_band_bottom_percent": {"Br 4p": 51, "Cu 3d": 42, "Tl 6s": 2, "Tl 6p": 2, "Sc 3d": 1, "the rest": 2}, "shares_of_the_highest_filled_state_percent": {"Br 4p": 72, "Tl 6s": 17, "Cu 3d": 8, "Sc 3d": 1, "Tl 6p": 1, "the rest": 1}, "shares_of_the_lowest_empty_state_percent": {"Br 4p": 49, "Cu 3d": 44, "Tl 6s": 2, "Sc 3d": 2, "Tl 6p": 1, "the rest": 2}}, "structure": {"cell": {"a": 7.166, "b": 11.219, "c": 6.961, "beta": 95.92}, "sites": [["Tl", "2a", 0, 0, 0], ["Cu", "2b", 0, 0.3155, 0.5], ["Sc", "2b", 0, 0.6613, 0.5], ["Br", "4c", 0.1165, 0.4727, 0.7231], ["Br", "4c", 0.1814, 0.7962, 0.7523], ["Br", "4c", 0.1903, 0.165, 0.6859]], "relaxed_in": "r²SCAN+U+rVV10 (U = 3 eV on Cu)", "starting_structure": "a calculated one from the Alexandria database"}, "ground_state": {"method": "r²SCAN+U+rVV10", "program": "our DFT code", "energy_above_hull_meV_per_atom": 49, "magnetic_order": "antiferromagnetic"}, "notes_on_the_results": {"notes": ["Part of Tl 6p lies far down, among the s bands, which pull its lower mark down to −14.4 eV, and can pull its centre too, which comes out at −4.71 eV, so neither is given as a value.", "Part of Sc 3d lies far down, among the s bands, which pull its lower mark down to −9.4 eV, and can pull its centre too, which comes out at −2.40 eV, so neither is given as a value.", "The remaining notes are on the crystal's structure and ground state.", "The crystal's relaxation began in space group P312 with 9 atoms in the primitive cell, and didn't keep that symmetry.", "The electrons with a U may settle in several states, and this is the lowest that a search found in this cell."]}, "run_times": {"this_property": ["Our DFT code, r²SCAN+U+rVV10 single point with density of states (18 atoms, 75 k-points, 324-point k-mesh for the density of states, spin-polarised): 2.9 min on 16 vCPUs (Intel Xeon)."]}}